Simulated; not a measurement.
{"formula": "RbMnRuAs2", "space_group": "I-4m2", "property": "orbital make-up of the electronic states", "method": {"name": "r²SCAN, with Löwdin's projections of the states", "program": "our DFT code", "known_error": "In our tests on 61 crystals, our DFT code and VASP agreed within 0.05 eV on a centre and 1 point on a share nine times in ten, but another choice of orbitals often changes a share by 10 to 60% of itself, and typically moves a centre by 0.1 eV, or by 0.3 for an early metal's d and 0.7 for a metal's p."}, "notes": ["Our DFT code projects the states on free atoms' orbitals, made orthogonal by Löwdin's method, and our own script averages over energy, so counts and shares are approximate.", "A shell's centre is the mean energy of the middle 80% of its filled states, over all its element's atoms, and its marks are the means around their 10% and 90% points. Its count includes its share of the bonds, so a formally empty shell has one too.", "Energies are from the Fermi level, and states are counted down to −12 eV, or −17 for Rb 4p, As 4s and As 4p. A shell may have gaps between its marks, so its centre is a mean and needn't be a level. Weight in a distant band can pull a mark far out, and the centre too.", "Densities of states are of both spins, and are converged to about 5%, except beside narrow peaks and in dips. Those at the Fermi level are averaged over about 0.1 eV, so beside a steep edge they take in its tail.", "The empty d shell of Rb isn't projected on, though those of Ca, Sr and Ba are. So the other atoms' figures take in part of that weight, and can read up to about a fifth higher than they would beside one of those three.", "The rest of the states lies in shells that aren't named, such as most elements' outer s, or in no orbital, as between the atoms. Most metals' empty p shells aren't projected on, so their neighbours' counts and shares take in part of that weight.", "These states are calculated without spin–orbit coupling, which would split Rb 4p.", "The remaining notes are on the crystal's structure and ground state.", "r²SCAN can give a metal moments that are too large, or that the real one lacks, and can choose the wrong order."], "caution": "The crystal's structure or ground state is in some doubt; see the notes after the results.", "structure": {"cell": {"a": 3.931, "c": 14.65}, "sites": [["Rb", "2a", 0, 0, 0], ["Mn", "2c", 0, 0.5, 0.25], ["Ru", "2d", 0, 0.5, 0.75], ["As", "4e", 0, 0, 0.3497]], "relaxed_in": "r²SCAN", "starting_structure": "a calculated one from the Open Quantum Materials Database"}, "values": {"filled_shells": {"Rb 4p": {"electrons_per_atom": 6.0, "centre_eV": -12.21, "lower_mark_eV": -12.6, "upper_mark_eV": -11.7}, "Mn 3d": {"electrons_per_atom": 5.7, "centre_eV": -2.9, "lower_mark_eV": -4.6, "upper_mark_eV": -1.1}, "Ru 4d": {"electrons_per_atom": 7.4, "centre_eV": -2.69, "lower_mark_eV": -4.9, "upper_mark_eV": -0.8}, "As 4s": {"electrons_per_atom": 1.7, "centre_eV": -11.34, "lower_mark_eV": -12.4, "upper_mark_eV": -7.1}, "As 4p": {"electrons_per_atom": 3.8, "centre_eV": -3.4, "lower_mark_eV": -5.0, "upper_mark_eV": -1.2}}, "states_at_the_fermi_level_per_eV_per_atom": 0.52, "mean_states_per_eV_per_atom_in_ranges_from_the_fermi_level": {"−1.5 to 0 eV": 0.56, "−0.3 to 0 eV": 0.45, "0 to 0.3 eV": 0.43, "0 to 1.5 eV": 0.62}, "shares_at_the_fermi_level_percent": {"Ru 4d": 36, "As 4p": 29, "Mn 3d": 28, "As 4s": 1, "the rest": 6}, "states_at_the_fermi_level_per_eV_per_atom_of_its_element": {"Mn 3d": 0.73, "Ru 4d": 0.95, "As 4s": 0.01, "As 4p": 0.37}}, "ground_state": {"method": "r²SCAN", "program": "our DFT code", "energy_above_hull_meV_per_atom": 43, "magnetic_order": "ferromagnetic", "kind_of_order_is_decided_in_this_method": false}, "notes_on_the_results": {"notes": ["Within 1.5 eV of the Fermi level the density of states, per eV and atom and averaged over about 0.1 eV, is highest (1.36) at +1.30 eV. It stays above half of that from +1.12 to +1.48 eV. Within 1.5 eV of the Fermi level it is lowest (0.36) at −0.35 eV.", "The remaining notes are on the crystal's structure and ground state.", "The magnetic order is undecided, since the lowest states are too close to rank with confidence."]}, "run_times": {"this_property": ["Our DFT code, r²SCAN single point with density of states (5 atoms, 9×9×9 k-mesh, 17×17×17 k-mesh for the density of states, spin-polarised): 71 s on 16 vCPUs (Intel Xeon)."]}}